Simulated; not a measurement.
{"material": "amorphous Al₅₄Si₄₆ oxide", "nominal_atomic_percent": {"Al": 19.78, "O": 63.37, "Si": 16.85}, "how_its_cells_were_made": "The learned potential PET-MAD-S 1.6 cooled 6 melts of about 101 atoms (starting temperature 3800 to 4200 K) at 84 to 92 K/ps, with its pressure corrected to DFT's, to 45% of their starting temperature, and then to 300 K in a few ps. VASP, in r²SCAN+rVV10 without spin, then relaxed each glass's atoms and volume at 0 K. Springs kept the hot anions from pairing. So fast a quench leaves more disorder than a real glass has, and the composition may really crystallise or unmix.", "cell": "Number 3 of 6. One cell's values scatter about the glass's.", "atoms_in_the_cell": {"Al": 20, "O": 64, "Si": 17}, "structure": {"method": "A learned potential's quench, last relaxed in r²SCAN+rVV10 by our DFT code.", "cubic_cell_side_angstrom": 10.785, "positions_angstrom": {"Al": [[1.18, 3.65, 1.85], [1.15, 10.6, 4.3], [0.34, 9.42, 7.08], [4.04, 4.93, 0.12], [0.47, 0.49, 1.19], [5.9, 4.0, 9.19], [4.8, 7.45, 6.91], [8.28, 8.2, 1.17], [4.24, 2.1, 9.87], [5.98, 9.54, 7.98], [3.34, 1.21, 1.95], [0.02, 5.6, 0.15], [4.65, 2.29, 6.79], [0.81, 2.96, 4.52], [6.96, 6.74, 9.32], [9.08, 0.1, 2.7], [8.06, 1.3, 10.75], [9.77, 8.22, 5.05], [5.07, 6.65, 3.88], [8.41, 0.71, 7.3]], "O": [[10.57, 7.23, 3.9], [8.29, 6.32, 6.33], [2.01, 3.82, 3.53], [3.33, 10.44, 2.71], [4.6, 9.22, 6.8], [3.89, 3.86, 6.67], [8.05, 8.47, 4.81], [4.99, 3.45, 10.75], [10.46, 3.0, 3.0], [6.79, 5.21, 10.32], [8.54, 7.22, 8.83], [4.46, 5.07, 3.56], [7.66, 2.9, 10.09], [4.15, 4.99, 9.09], [7.97, 2.66, 3.9], [5.33, 2.45, 8.47], [1.15, 9.76, 0.56], [4.14, 2.49, 2.8], [2.93, 4.4, 1.41], [9.13, 5.08, 3.71], [2.96, 10.05, 5.01], [4.16, 0.84, 0.38], [0.03, 9.45, 9.05], [0.32, 5.36, 1.92], [6.89, 7.73, 0.13], [8.24, 2.22, 6.53], [0.06, 10.64, 2.86], [4.99, 9.16, 1.03], [5.92, 7.76, 8.27], [5.81, 1.93, 5.55], [9.37, 1.0, 1.18], [2.6, 2.42, 9.46], [0.32, 3.92, 5.84], [10.16, 7.9, 6.83], [7.3, 10.22, 7.19], [0.77, 3.82, 0.02], [3.42, 6.49, 7.05], [0.16, 9.55, 5.29], [1.31, 1.39, 4.86], [9.48, 9.05, 0.3], [9.33, 5.03, 10.33], [8.22, 3.81, 1.61], [7.93, 9.44, 2.4], [0.13, 2.94, 8.34], [0.38, 1.16, 10.04], [6.53, 5.22, 7.9], [6.09, 7.21, 2.56], [5.69, 9.83, 4.04], [1.67, 1.79, 1.56], [0.59, 7.17, 10.46], [10.17, 5.42, 7.82], [6.89, 4.26, 5.44], [3.91, 7.95, 3.92], [10.22, 0.25, 7.37], [3.66, 0.89, 7.04], [2.02, 9.59, 7.39], [8.73, 0.64, 9.22], [4.49, 6.56, 0.51], [1.79, 4.77, 8.01], [8.18, 0.21, 4.2], [9.06, 6.79, 1.73], [5.77, 6.61, 5.62], [6.73, 0.39, 0.57], [5.29, 10.29, 9.36]], "Si": [[3.34, 5.01, 7.64], [8.06, 4.28, 0.07], [3.54, 3.96, 2.94], [10.28, 0.22, 9.01], [9.99, 6.18, 2.87], [1.06, 2.68, 9.65], [8.92, 3.62, 3.06], [3.26, 10.21, 6.64], [4.07, 9.54, 3.83], [6.88, 5.55, 6.33], [7.22, 2.66, 5.36], [5.52, 7.61, 1.1], [7.32, 9.63, 3.98], [5.36, 10.47, 0.15], [9.29, 6.7, 7.54], [0.19, 8.72, 10.59], [0.39, 4.25, 7.38]]}}, "density": {"method": "The volume that VASP's r²SCAN+rVV10 gave after the learned potential's quench.", "known_error": "It was 4% from the measured density (root mean square) in 45 oxide glasses and dense films.", "g_per_cm3": 2.7}, "thermal_conductivity": {"method": "Calculated by the harmonic theory of Allen and Feldman, in r²SCAN+rVV10 without spin, by our plane-wave PAW DFT code. That relaxed the cell's atoms again at its volume, to 0.003 eV/Å, and found its force constants by perturbation theory, at 500 eV and Γ. They were interpolated to 4×4×4 wavevectors, with the long-ranged forces of the Born charges. A mode's diffusivity sums its couplings to the others by the heat flux, and we gave that sum's delta function a Gaussian's standard deviation of 1.5 meV, which is four spacings of the lower half of the modes. The modes have Bose–Einstein statistics, and the structure is frozen at every temperature. Anharmonicity, the long free paths of sound waves, any electrons' heat and a film's interfaces are left out.", "known_error": "It usually reads low, and it failed its check on films. For about 55 bulk oxide glasses at room temperature, it gave a median 0.8 of the measured value, and 0.65 to 1.1 for eight in ten. About a quarter of those were measured as diffusivities, which we multiplied by our own heat capacities. For 19 oxide and nitride films the median was 0.8 too, but that range was 0.5 to 1.6, and it predicted the changes between one laboratory's films no better than assuming none. In–Zn and In–Ga–Zn oxides read 0.45 to 0.75, and no oxide of Hf or Zr could be checked. Other temperatures are nearly unchecked, and the cold values can be much lower still, as Si₃N₄'s was at 100 K.", "at_300_k_w_per_m_k": 1.07, "along_x_y_and_z_at_300_k_w_per_m_k": [0.965, 1.24, 0.994], "by_temperature_w_per_m_k": {"100 K": 0.477, "150 K": 0.695, "200 K": 0.856, "250 K": 0.976, "300 K": 1.07, "400 K": 1.19, "500 K": 1.26, "600 K": 1.31}}, "dielectric_response": {"method": "Perturbation theory in r²SCAN+rVV10 by our DFT code, on a shifted 2×2×2 mesh, with the ions' part from the harmonic modes at Γ. One soft mode can dominate that part in a cell.", "known_error": "These weren't themselves checked against measurements. In 356 oxide cells both constants were a median 2% above those of a method in VASP, whose static constant erred by about 25% against measured oxides. That one was 1.6 to 1.8 times too high for five of nine films with much La or Zr, and only 0.4 to 0.6 of the four highest measured constants, those of Nb₂O₅, SrTa₂O₆, LaLuO₃ and a bismuth borate.", "electronic_dielectric_constant": 2.49, "static_dielectric_constant": 6.21, "mean_born_charges_e": {"Al": 2.74, "O": -1.7, "Si": 3.18}}, "run_times": ["r²SCAN+rVV10 relaxation, perturbation theory with a field and Allen–Feldman sums in our DFT code (101 atoms): 360 s on 16 vCPUs (AMD EPYC)."]}